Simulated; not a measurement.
{"formula": "Y12Ni5Sn", "space_group": "Immm", "property": "plasma frequency and Fermi velocity", "method": {"name": "r²SCAN", "program": "The DFT code and BoltzTraP2 26.3.1", "known_error": "In our tests on 28 metals, its plasma frequencies missed the measured ones by 13% in the median and were mostly too high, most of all in the magnets Fe and FeSn, at 1.7 and 2.6 times the measured."}, "notes": ["BoltzTraP2 interpolated the bands from 1530 irreducible k-points. The sums over the Fermi surface are at 300 K, without spin–orbit coupling. The plasma frequency is Drude's, unscreened. All electrons are taken to have one mean free path λ, which isn't calculated. Correlations that make electrons heavier are left out."], "values": {"plasma_frequency_eV": 1.67, "rms_fermi_velocity_1e5_m_per_s": 1.73, "resistivity_times_mean_free_path_1e-16_ohm_m2": 33.2, "lowest_plasma_frequency_eV": 1.61, "highest_plasma_frequency_eV": 1.75, "resistivity_times_mean_free_path_along_best_axis_1e-16_ohm_m2": 31.2, "resistivity_times_mean_free_path_along_worst_axis_1e-16_ohm_m2": 35.2}, "structure": {"cell": {"a": 9.389, "b": 9.658, "c": 9.89}, "sites": [["Y", "8l", 0, 0.1921, 0.2072], ["Y", "8m", 0.3059, 0, 0.3232], ["Y", "8n", 0.2979, 0.1815, 0], ["Ni", "2a", 0, 0, 0], ["Ni", "4g", 0, 0.3674, 0], ["Ni", "4j", 0.5, 0, 0.1239], ["Sn", "2c", 0.5, 0.5, 0]], "relaxed_in": "r²SCAN", "starting_structure": "a calculated one from the Alexandria database"}, "ground_state": {"method": "r²SCAN", "program": "dft", "energy_above_hull_meV_per_atom": 0, "magnetic_order": "none"}, "notes_on_the_results": {"notes": ["The plasma frequency is 1.75 eV along c, 1.65 along b and 1.61 along a, with a root mean square of 1.67. On their own k-mesh, these sums have 0.89 states per eV and atom at the Fermi level.", "The resistivity times λ is 31.2 × 10⁻¹⁶ Ω m² along c, 33.3 along b and 35.2 along a, with a harmonic mean of 33.2."]}, "run_times": {"this_property": ["r²SCAN single point with band energies, 10 runs (18 atoms, 96 k-points): from 21 s (bands at 89 k-points) to 95 s (bands at 765 k-points) on 16 vCPUs, summing to 9.2 min.", "BoltzTraP2, band interpolation and Boltzmann transport, 5 runs (18 atoms, 9 bands): from 2 s (38 irreducible k-points) to 14 s (1,530 irreducible k-points) on 4 vCPUs (AMD EPYC), summing to 26 s.", "Together these used 2.5 vCPU-hours."]}}